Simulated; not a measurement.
{"formula": "BiVO4", "space_group": "I4_1/a", "property": "cell", "units": {"volume": "Å³ per atom", "a": "Å", "c": "Å"}, "notes": ["A calculated cell leaves out zero-point and thermal expansion, unless its method names them.", "The starting structure is a calculated one from the Materials Project, with 12 atoms in the primitive cell.", "The ground states with a U are in PBE+U (U = 2.4 eV on V).", "A method without structure_from relaxed the crystal itself. Its time sums all of its runs on this crystal, with any search of magnetic orders. A method with structure_from starts from that ground state, whose runs its time leaves out, and so does one with relaxed_again_from, which then relaxes the crystal by its own method. Runs on elements and free atoms, which many crystals share, are mostly left out too. Machines differ, so like runs' times can differ severalfold. K-points are counted before symmetry."], "calculated": {"the local density approximation": [{"method": "LDA", "program": "our DFT code", "values": {"volume": 12.21, "a": 5.063, "c": 11.433}, "vCPU_hours": 0.076, "longest_run": "Our DFT code, LDA single point with band energies (12 atoms, 75 k-points, bands at 45 k-points): 12 s on 4 vCPUs (Intel Xeon)"}], "GGAs": [{"method": "AM05", "program": "VASP 6.6.1", "values": {"volume": 12.66, "a": 5.115, "c": 11.616}}, {"method": "BLYP", "program": "our DFT code", "values": {"volume": 13.56, "a": 5.219, "c": 11.952}, "vCPU_hours": 0.11, "longest_run": "Our DFT code, BLYP relaxation (12 atoms, 75 k-points, 7 steps): 18 s on 4 vCPUs (Intel Xeon)"}, {"method": "PBE", "program": "VASP 6.6.1", "values": {"volume": 13.1, "a": 5.167, "c": 11.778}}, {"method": "PBE", "program": "our DFT code", "values": {"volume": 13.1, "a": 5.166, "c": 11.779}, "vCPU_hours": 0.084, "longest_run": "Our DFT code, PBE single point with band energies (12 atoms, 75 k-points, bands at 60 k-points): 18 s on 4 vCPUs (Intel Xeon)"}, {"method": "PBEsol", "program": "our DFT code", "values": {"volume": 12.58, "a": 5.107, "c": 11.575}, "vCPU_hours": 0.078, "longest_run": "Our DFT code, PBEsol single point with band energies (12 atoms, 75 k-points, bands at 82 k-points): 14 s on 4 vCPUs (AMD EPYC)"}, {"method": "PBEsol", "program": "VASP 6.6.1", "values": {"volume": 12.59, "a": 5.108, "c": 11.578}}, {"method": "revPBE", "program": "our DFT code", "values": {"volume": 13.39, "a": 5.198, "c": 11.898}, "vCPU_hours": 0.083, "longest_run": "Our DFT code, revPBE single point with band energies (12 atoms, 75 k-points, bands at 60 k-points): 16 s on 4 vCPUs (Intel Xeon)"}, {"method": "RPBE", "program": "our DFT code", "values": {"volume": 13.51, "a": 5.209, "c": 11.945}, "vCPU_hours": 0.082, "longest_run": "Our DFT code, RPBE relaxation (12 atoms, 75 k-points, 6 steps): 12 s on 4 vCPUs (AMD EPYC)"}], "GGAs with dispersion forces": [{"method": "BEEF-vdW", "program": "VASP 6.6.1", "values": {"volume": 13.29, "a": 5.187, "c": 11.858}}, {"method": "optB86b-vdW", "program": "VASP 6.6.1", "values": {"volume": 12.81, "a": 5.134, "c": 11.661}}, {"method": "optB88-vdW", "program": "VASP 6.6.1", "values": {"volume": 12.95, "a": 5.151, "c": 11.709}}, {"method": "PBE+D3", "program": "our DFT code", "values": {"volume": 12.82, "a": 5.134, "c": 11.67}, "vCPU_hours": 0.078, "longest_run": "Our DFT code, PBE+D3 single point with band energies (12 atoms, 75 k-points, bands at 35 k-points): 11 s on 4 vCPUs (AMD EPYC)"}, {"method": "rev-vdW-DF2", "program": "VASP 6.6.1", "values": {"volume": 12.86, "a": 5.14, "c": 11.68}}, {"method": "revPBE+D3", "program": "our DFT code", "values": {"volume": 12.83, "a": 5.134, "c": 11.681}, "vCPU_hours": 0.091, "longest_run": "Our DFT code, revPBE+D3 relaxation (12 atoms, 75 k-points, 6 steps): 16 s on 4 vCPUs (Intel Xeon)"}, {"method": "rVV10", "program": "VASP 6.6.1", "values": {"volume": 13.19, "a": 5.184, "c": 11.776}}, {"method": "vdW-DF-cx", "program": "VASP 6.6.1", "values": {"volume": 12.67, "a": 5.118, "c": 11.609}}, {"method": "vdW-DF2", "program": "VASP 6.6.1", "values": {"volume": 13.8, "a": 5.253, "c": 12.005}}, {"method": "vdW-DF3-opt2", "program": "VASP 6.6.1", "values": {"volume": 12.8, "a": 5.133, "c": 11.657}}], "meta-GGAs": [{"method": "LAK", "program": "VASP 6.6.1", "values": {"volume": 13.16, "a": 5.17, "c": 11.812}}, {"method": "MS2", "program": "VASP 6.6.1", "values": {"volume": 12.63, "a": 5.113, "c": 11.597}}, {"method": "revTPSS", "program": "VASP 6.6.1", "values": {"volume": 12.76, "a": 5.132, "c": 11.625}}, {"method": "r²SCAN", "program": "our DFT code", "values": {"volume": 12.7, "a": 5.121, "c": 11.624}, "vCPU_hours": 0.1, "longest_run": "Our DFT code, r²SCAN single point with band energies (12 atoms, 75 k-points, bands at 58 k-points): 17 s on 4 vCPUs (Intel Xeon)"}, {"method": "r²SCAN", "program": "VASP 6.6.1", "values": {"volume": 12.71, "a": 5.123, "c": 11.625}}, {"method": "r²SCAN", "program": "ABINIT 10.8.3", "values": {"volume": 12.74, "a": 5.129, "c": 11.621}}, {"method": "r²SCAN+D3", "program": "our DFT code", "values": {"volume": 12.57, "a": 5.108, "c": 11.567}, "vCPU_hours": 0.099, "longest_run": "Our DFT code, r²SCAN+D3 single point with band energies (12 atoms, 75 k-points, bands at 82 k-points): 16 s on 4 vCPUs (AMD EPYC)"}, {"method": "r²SCAN+D4", "program": "our DFT code", "values": {"volume": 12.6, "a": 5.111, "c": 11.576}, "vCPU_hours": 0.1, "longest_run": "Our DFT code, r²SCAN+D4 relaxation (12 atoms, 75 k-points, 5 steps): 18 s on 4 vCPUs (Intel Xeon)"}, {"method": "r²SCAN+rVV10", "program": "our DFT code", "values": {"volume": 12.57, "a": 5.107, "c": 11.564}, "vCPU_hours": 0.1, "longest_run": "Our DFT code, r²SCAN+rVV10 relaxation (12 atoms, 75 k-points, 5 steps): 13 s on 4 vCPUs (AMD EPYC)"}, {"method": "SCAN", "program": "VASP 6.6.1", "values": {"volume": 12.66, "a": 5.115, "c": 11.612}}], "functionals with a Hubbard U": [{"method": "PBE+U", "program": "our DFT code", "values": {"volume": 13.12, "a": 5.171, "c": 11.77}, "vCPU_hours": 0.12, "longest_run": "Our DFT code, PBE+U single point with band energies (12 atoms, 245 k-points, bands at 81 k-points): 19 s on 4 vCPUs (AMD EPYC)"}], "hybrid functionals": [{"method": "B3LYP", "program": "our DFT code", "values": {"volume": 13.07, "a": 5.16, "c": 11.781}, "vCPU_hours": 0.31, "longest_run": "Our DFT code, B3LYP single point with band energies (12 atoms, 75 k-points, bands at 5 k-points): 22 s on 16 vCPUs (Intel Xeon)"}, {"method": "HSE06", "program": "our DFT code", "values": {"volume": 12.65, "a": 5.109, "c": 11.635}, "vCPU_hours": 0.42, "longest_run": "Our DFT code, HSE06 single point with band energies (12 atoms, 75 k-points, bands at 5 k-points): 34 s on 16 vCPUs (Intel Xeon)"}, {"method": "HSE06+D3", "program": "our DFT code", "values": {"volume": 12.35, "a": 5.074, "c": 11.517}, "vCPU_hours": 0.26, "longest_run": "Our DFT code, HSE06+D3 relaxation (12 atoms, 32 k-points, 5 steps): 19 s on 16 vCPUs (AMD EPYC)"}, {"method": "HSEsol", "program": "our DFT code", "values": {"volume": 12.32, "a": 5.071, "c": 11.5}, "vCPU_hours": 0.53, "longest_run": "Our DFT code, HSEsol relaxation (12 atoms, 32 k-points, 6 steps): 58 s on 16 vCPUs (AMD EPYC)"}, {"method": "PBE0", "program": "our DFT code", "values": {"volume": 12.65, "a": 5.108, "c": 11.635}, "vCPU_hours": 0.32, "longest_run": "Our DFT code, PBE0 relaxation (12 atoms, 32 k-points, 5 steps): 26 s on 16 vCPUs (Intel Xeon)"}, {"method": "r²SCAN0", "program": "our DFT code", "values": {"volume": 12.46, "a": 5.086, "c": 11.566}, "vCPU_hours": 0.38, "longest_run": "Our DFT code, r²SCAN0 relaxation (12 atoms, 32 k-points, 5 steps): 40 s on 16 vCPUs (Intel Xeon)"}, {"method": "r²SCANh", "program": "our DFT code", "values": {"volume": 12.6, "a": 5.106, "c": 11.599}, "vCPU_hours": 0.26, "longest_run": "Our DFT code, r²SCANh relaxation (12 atoms, 32 k-points, 5 steps): 17 s on 16 vCPUs (AMD EPYC)"}]}, "without_a_value": [{"methods": ["r²SCAN-L in VASP"], "why": "Our set-up doesn't run it."}, {"methods": ["OFR2 in VASP"], "why": "Our set-up doesn't run it."}]}